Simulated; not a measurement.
{"formula": "AgCu2AsS4", "space_group": "I-42m", "property": "surface energy and band edges", "of": {"face": "(0 0 1)", "termination": "half a plane of Cu, with 2 S at 1.18 Å beneath it as cut"}, "method": {"name": "r²SCAN on a slab, with HSE06 for the band edges that are marked so", "program": "dft", "known_error": "In our tests on ten faces, ionisation energies were on average 0.4 eV off in HSE06 and 0.8 in r²SCAN, and up to 1.1 and 1.7 too low (MgO), and seven faces' affinities 0.3 and 0.4 eV off on average, and up to 0.9 and 1.2; the surface energy is untested."}, "notes": ["The cut leaves half of one plane on each side, and a face that ends in a whole plane can have very different values.", "The cut breaks 13.1 Cu–S (2.29 Å) bonds per nm², for the two new faces together.", "The slab is bare and stoichiometric. A learned potential (PET-OMat) chose its cut and starting positions, from which r²SCAN relaxed it, with its middle held. A reconstruction may have been missed.", "The remaining notes are on the crystal's structure and ground state.", "r²SCAN puts Cu's and Ag's filled d levels too high, so such a compound's gap is typically 0.6 to 1.1 eV too narrow, and can close."], "caution": "Some of these results are doubtful; see the notes after them.", "values": {"surface_energy_J_per_m2": 0.37, "ionisation_energy_eV": 4.99, "electron_affinity_eV": 4.58, "ionisation_energy_hse06_eV": 5.44, "electron_affinity_hse06_eV": 4.23, "gap_at_face_eV": 0.41, "tensile_surface_stress_averaged_over_directions_N_per_m": 0.0, "outer_atoms_move_out_from_slab_middle_A": {"Cu": -1.05}}, "structure": {"cell": {"a": 5.53, "c": 10.172}, "sites": [["Ag", "2a", 0, 0, 0], ["Cu", "4d", 0, 0.5, 0.25], ["As", "2b", 0, 0, 0.5], ["S", "8i", 0.2265, 0.2265, 0.3661]], "relaxed_in": "r²SCAN", "starting_structure": "a calculated one from the Alexandria database", "slab": {"atoms": 32, "thickness_A": 20.3, "surface_cell": {"a": 5.53, "b": 5.53, "gamma": 90.0}}}, "ground_state": {"method": "r²SCAN", "program": "dft", "energy_above_hull_meV_per_atom": 21, "magnetic_order": "none"}, "notes_on_the_results": {"notes": ["Relaxing moves Cu atoms by up to 1.1 Å, so the values are of a face that has rearranged, and may no longer end as it was cut."]}, "run_times": {"this_property": ["The learned potential PET-OMat, first guess at the structure, which DFT may not use (8 atoms): 8 s on 4 vCPUs (Intel Xeon).", "The learned potential PET-OMat, screening and relaxations of candidate slabs, 3 runs (at most 128 atoms): from 70 s (1 face) to 7.6 min (13 faces) on 16 vCPUs (AMD EPYC), summing to 10 min.", "r²SCAN relaxation in a fixed cell, 8 runs (cell with vacuum): from 20 s (32 atoms, 16 k-points, 2 steps) to 2.9 min (72 atoms, 21 k-points, 7 steps) on 16 vCPUs (AMD EPYC), summing to 8.3 min.", "r²SCAN single point, 8 runs (cell with vacuum): from 25 s (32 atoms, 36 k-points) to 2.3 min (72 atoms, 40 k-points) on 16 vCPUs (AMD EPYC), summing to 8.4 min.", "r²SCAN single point, 7 runs: from 18 s (8 atoms, 225 k-points) to 2.9 min (8 atoms, 1,400 k-points) on 4 vCPUs (AMD EPYC), summing to 6.7 min.", "HSE06 single point with band energies (8 atoms, 5×5×5 k-mesh, bands at 1 k-point): 26 s on 16 vCPUs (AMD EPYC).", "r²SCAN single point with band energies, 2 runs (8 atoms, bands at 1 k-point): 8 s (5×5×5 k-mesh) and 9 s (147 k-points) on 4 vCPUs (AMD EPYC).", "r²SCAN single point with band energies (32 atoms, 36 k-points, bands at 28 k-points, cell with vacuum): 49 s on 16 vCPUs (AMD EPYC).", "HSE06 single point, 3 runs (cell with vacuum): from 43 s (24 atoms, 9 k-points) to 5.9 min (48 atoms, 8 k-points) on 16 vCPUs (AMD EPYC), summing to 8.2 min.", "Together these used 10 vCPU-hours.", "These runs were for 3 cuts of its faces together."]}}